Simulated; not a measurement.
{"formula": "Sn3PoSe8", "space_group": "R-3m", "property": "Mössbauer parameters", "of": {"nucleus": "119Sn"}, "method": {"name": "r²SCAN+rVV10", "program": "dft", "known_error": "In our tests its isomer shifts missed 27 measured ones by 0.12 mm/s on average, and its splittings were typically a quarter off, and too large for tin(II)."}, "notes": ["The parameters are for atoms at rest. Velocities are for the γ ray of 23.87 keV. The splitting has the sign of eQVzz, for the excited level's tabulated quadrupole moment Q of −132 mb (Stone, IAEA, INDC(NDS)-0833, 2021).", "The isomer shift is against CaSnO₃ or SnO₂, from the density at the nucleus by a straight line that is fitted to the measured shifts of 27 sites. How well it ranks similar crystals hasn't been tested.", "Spin–orbit coupling is left out, which can move the gradients at and beside Sn and Po. In our tests it moved some heavy elements' by next to nothing, and Bi's in Bi₂Se₃ by over half.", "The remaining notes are on the crystal's structure and ground state.", "Nearly all the compounds of Po from which the hull is built are copies of like elements' compounds, so a missing competing phase is likelier than usual.", "Without spin–orbit coupling, the gap in r²SCAN+rVV10 of a compound of Pb, Bi or Po can be far wider than the real one, as it is in PbTe and Bi₂Te₃."], "structure": {"cell": {"a": 7.766, "c": 18.949}, "sites": [["Sn", "9d", 0.5, 0, 0.5], ["Po", "3b", 0, 0, 0.5], ["Se", "6c", 0, 0, 0.2488], ["Se", "18h", 0.1591, 0.8409, 0.0814]], "relaxed_in": "r²SCAN+rVV10", "starting_structure": "a guess, made by putting other elements into another crystal's structure, with its cell estimated from like compounds, by learned potentials and a fit to DFT's volumes"}, "values": {"sites": {"Sn": {"isomer_shift_mm_per_s": 1.37, "quadrupole_splitting_mm_per_s": -0.05, "Vzz_1e21_V_per_m2": 0.55, "asymmetry": 0.53}}}, "ground_state": {"method": "r²SCAN+rVV10", "program": "dft", "energy_above_hull_meV_per_atom": 12, "magnetic_order": "none"}, "notes_on_the_results": {"notes": ["By Löwdin's projections, Sn's valence shell holds 1.27 s and 2.09 p electrons, of which the p orbital along the axis of Vzz holds 0.69 electrons, and the two across it 0.70 each on average. These counts move charge from anions to cations, so they compare only between sites with like neighbours, and to about 0.03 electron. In our tests an imbalance of under 0.2 electron followed the gradient poorly. In a few test crystals an s electron was worth about +3.6 mm/s of shift, and a p electron −0.4.", "The remaining notes are on the crystal's structure and ground state.", "The crystal's relaxation began in space group C2/m with 12 atoms in the primitive cell, and ended within 0.03 Å of the higher symmetry of space group R-3m."]}, "run_times": {"this_property": ["r²SCAN+rVV10 single point with electric field gradients (12 atoms, 5×5×5 k-mesh): 18 s on 16 vCPUs (Intel Xeon).", "r²SCAN+rVV10 single point (12 atoms, 5×5×5 k-mesh): 28 s on 16 vCPUs (Intel Xeon).", "Together these used 12 vCPU-minutes."]}}